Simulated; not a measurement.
{"formula": "CoRuP", "space_group": "P4/nmm", "property": "electric field gradients and quadrupole couplings", "method": {"name": "r²SCAN", "program": "dft", "known_error": "In our tests on 74 crystals, none a known magnet or with a U, 83 quadrupole couplings lay typically 10% from the measured ones, but small ones can be far off, and in four salts with nearly degenerate d orbitals Fe's Mössbauer splittings were mostly 1.6 to 3 times too large."}, "notes": ["The gradients are for atoms at rest. Vzz is the tensor's principal value of largest size. A coupling is the size of eQVzz/h, for the isotope's tabulated quadrupole moment Q (Stone, IAEA, INDC(NDS)-0833, 2021).", "The gradients are those of the magnetic state, whose order, uneven filling of the orbitals or slight distortion can give a site a gradient or an asymmetry that the structure's symmetry forbids. Where it makes a site's atoms differ, the largest is given. An NQR line leaves out the hyperfine field of that order, which would split it.", "The remaining notes are on the crystal's structure and ground state.", "r²SCAN puts the magnetic metals Cr, Fe and Co too low in energy beside many of their compounds, so one that has been made can seem unstable, most of all where that element is among its competing phases.", "r²SCAN can give a metal moments that are too large, or that the real one lacks, and can choose the wrong order."], "caution": "Some of these results are doubtful; see the notes after them.", "values": {"sites": {"Co": {"Vzz_1e21_V_per_m2": 2.42, "asymmetry": 0.0, "Vzz_axis": "along c", "isotope": "59Co", "quadrupole_coupling_size_MHz": 24.6, "highest_NQR_line_MHz": 5.28}, "Ru": {"Vzz_1e21_V_per_m2": -11.1, "asymmetry": 0.0, "isotope": "101Ru", "quadrupole_coupling_size_MHz": 124, "highest_NQR_line_MHz": 37.1}, "P": {"Vzz_1e21_V_per_m2": -2.81, "asymmetry": 0.0}}}, "structure": {"origin_choice": 2, "cell": {"a": 3.543, "c": 5.654}, "sites": [["Co", "2a", 0.75, 0.25, 0], ["Ru", "2c", 0.25, 0.25, 0.3607], ["P", "2c", 0.25, 0.25, 0.7594]], "relaxed_in": "r²SCAN", "starting_structure": "a calculated one from the Alexandria database"}, "ground_state": {"method": "r²SCAN", "program": "dft", "energy_above_hull_meV_per_atom": 34, "magnetic_order": "ferromagnetic"}, "notes_on_the_results": {"notes": ["By Löwdin's projections, Co's d orbitals hold 7.95 electrons, and dxy + dx²−y² − (dxz + dyz)/2 − dz² is +0.07, with z along the axis of Vzz. These counts move charge from anions to cations, so they compare only between sites with like neighbours, and to about 0.03 electron. A positive imbalance makes Vzz more positive, but uneven p orbitals, which aren't counted, often outweigh it.", "At Ru and P, a coarser mesh of k-points may change the gradient by up to a quarter, or by 0.04 × 10²¹ V/m² where it is small.", "The remaining notes are on the crystal's structure and ground state.", "The crystal lies 34 meV per atom above another structure of this formula, one built by analogy with a form of FeCoP, in space group Pnma.", "The ground state leaves out spin–orbit coupling, which is strong on Ru, and can change or remove the moments, and with them the order and any gap."]}, "run_times": {"this_property": ["r²SCAN single point with electric field gradients, 2 runs (6 atoms, spin-polarised): 25 s (2,592 k-points) and 38 s (5,120 k-points) on 16 vCPUs (AMD EPYC).", "r²SCAN single point (6 atoms, 1,568 k-points, spin-polarised): 64 s on 4 vCPUs (AMD EPYC).", "Together these used 21 vCPU-minutes."]}}